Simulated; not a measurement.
{"formula": "Ni15CuZn4", "space_group": "P4/mmm", "property": "magnetic ground state among collinear orders", "method": {"name": "r²SCAN", "program": "dft", "known_error": "On metals of V to Ni other than oxides and halides in our tests, it told rightly whether a magnet has a net moment or is an antiferromagnet in 82 of 96, made strong magnets' net moments 14% too large on average, and gave moments to 13 of 22 that have no magnetic order. Its competing phases and elements may have used any of our builds. Put on one zero, their energies agreed within 0.13 meV per atom in nine of ten, but about one magnetic run in fifty ended in another state."}, "notes": ["The moments are spins alone, and a site's is that within a sphere whose radius is about 0.4 of its atom's shortest bond.", "A label such as Ni1 counts that element's sites, in the structure's order.", "Moments that are too large can reverse the polarisation's sign, as they do in iron.", "In our tests r²SCAN made most magnetic metals' net moments too large, a few by over half. A weak moment can be several times too large, and even a large one may not be real."], "caution": "Some of these results are doubtful; see the notes after them.", "values": {"magnetic_order": "ferromagnetic", "kind_of_order_is_decided_in_this_method": true, "net_moment_μB_per_formula_unit": 7.47, "magnetisation_T": 0.4, "site_moments_μB": {"Ni1": 0.6, "Ni2": 0.53, "Ni3": 0.54, "Ni4": 0.53, "Ni5": 0.58, "Ni6": 0.52, "Cu": 0.06}, "spin_polarisation_at_fermi_level_percent": -46, "list_of_orders": [{"order": "parallel spins", "energy_meV_per_magnetic_atom": 0}, {"order": "spins opposed in none of the Ni3–Ni5 pairs at 2.50 Å, half of the Ni1–Ni3 pairs at 3.50 Å, none of the Ni4–Ni4 pairs at 3.53 Å and none of the Ni3–Ni4 pairs at 3.54 Å (0.5 μB on only 87% of the Ni)", "energy_meV_per_magnetic_atom": 10.2}, {"order": "spins opposed in none of the Ni3–Ni5 pairs at 2.50 Å, none of the Ni1–Ni3 pairs at 3.50 Å, none of the Ni4–Ni4 pairs at 3.53 Å and all of the Ni3–Ni4 pairs at 3.54 Å (0.6 μB on only 73% of the Ni)", "energy_meV_per_magnetic_atom": 13.8}]}, "structure": {"cell": {"a": 3.526, "c": 17.613}, "sites": [["Ni", "1a", 0, 0, 0], ["Ni", "2e", 0, 0.5, 0.5], ["Ni", "2g", 0, 0, 0.1985], ["Ni", "2g", 0, 0, 0.3995], ["Ni", "4i", 0, 0.5, 0.0982], ["Ni", "4i", 0, 0.5, 0.2989], ["Cu", "1c", 0.5, 0.5, 0], ["Zn", "2h", 0.5, 0.5, 0.1986], ["Zn", "2h", 0.5, 0.5, 0.3995]], "relaxed_in": "r²SCAN", "starting_structure": "a calculated one from the Alexandria database"}, "ground_state": {"method": "r²SCAN", "program": "dft", "energy_above_hull_meV_per_atom": 29}, "notes_on_the_results": {"notes": ["By their coarse meshes of k-points, the list's energies can be several meV off.", "The polarisation is averaged over about 0.1 eV, and is negative since it favours the minority spin.", "This is the lowest state found from 48 collinear starts. The list's distances and energies, per Ni, are from rougher runs with fewer k-points, on the structure relaxed from parallel spins. With the full k-points, and relaxed only where that promised a gain, the best other state (spins opposed in half of the Ni3–Ni5 pairs at 2.50 Å, half of Ni1–Ni3 at 3.50 Å, none of Ni4–Ni4 at 3.53 Å and none of Ni3–Ni4 at 3.54 Å) lies 8.7 meV per Ni higher. The list leaves out further states, from +16.4 up."]}}